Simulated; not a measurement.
{"formula": "CuSbS2", "space_group": "Pnma", "property": "point defect", "of": {"defect": "interstitial H"}, "method": {"name": "r²SCAN+rVV10 supercell at one k-point, searched from several starting structures in PBEsol, corrected for its size, and set against HSE06's band edges", "program": "VASP 6.6.1, with our DFT code for the band edges and the permittivity, and pydefect 0.10.1 for the correction", "known_error": "Hydrogen's levels were 0.07 eV from measured ones on average in eight semiconductors; formation energies were 0.5 eV off for Schottky and Frenkel pairs, nearly all in halides, and a like calculation of neutral oxygen vacancies was 0.8 eV off."}, "notes": ["Charges from +1 to −1 were calculated, in a supercell of 64 atoms whose images lie 9.7 Å apart. There, at one mean-value k-point, away from Γ, VASP relaxed 13 defect structures with PBEsol, and then, with r²SCAN+rVV10, the best at each charge that the defect held. A relaxation stops, often at its first step in the second functional, once it is predicted to gain under 4 meV more in the first or 8 meV in the second, and that gain is counted. One that runs out of steps may have up to 50 meV left. The size correction (after Kumagai and Oba) uses a static permittivity of 15 to 38 by axis.", "H₂ is taken as no richer than at 1000 K and 1 bar, and all else is at 0 K. Steam and hydrogen's other gaseous compounds are counted only as solids at 0 K, so in a crystal that hydrogen reduces easily the true formation energy is higher.", "Only its likeliest places were calculated, so a lower one may have been missed. Only the nearest neighbours are listed, so longer bonds may be left out.", "The remaining notes are on the crystal's structure and ground state.", "r²SCAN+rVV10 puts Cu's and Ag's filled d levels too high, so such a compound's gap is typically 0.6 to 1.1 eV too narrow, and can close."], "caution": "The crystal's structure or ground state is in some doubt; see the notes after the results.", "structure": {"cell": {"a": 6.045, "b": 3.772, "c": 14.41}, "sites": [["Cu", "4c", 0.2458, 0.25, 0.1736], ["Sb", "4c", 0.2738, 0.25, 0.9364], ["S", "4c", 0.1216, 0.25, 0.3224], ["S", "4c", 0.378, 0.25, 0.5986]], "relaxed_in": "r²SCAN+rVV10", "starting_structure": "a measured one from the Crystallography Open Database"}, "values": {"host_band_gap_eV": 1.62, "stable_charges": [1, -1], "transition_levels": [{"charges": "+1/-1", "above_valence_band_eV": 1.06, "below_conduction_band_eV": 0.56}], "formation_energy_with_fermi_level_at_valence_band_top_eV": {"+1": 0.66, "0": 2.04, "-1": 2.78}, "formation_energy_with_fermi_level_in_mid_gap_eV": 1.47, "growth_for_these_energies": {"favours_the_defect": "most", "chemical_potentials_from_elements_at_0_K_eV": {"H": -0.71}, "in_equilibrium_with": ["H₂ gas at 1000 K and 1 bar"]}, "capture_of_a_carrier": {"charge_before": 0, "captures": "electron", "zero_phonon_line_eV": 0.88, "relaxation_energy_eV": 0.81, "mean_phonon_energy_meV": null, "huang_rhys_factor": null, "classical_barrier_to_nonradiative_capture_eV": null, "emission_peak_if_radiative_eV": null, "emission_width_at_300_K_eV": null}}, "ground_state": {"method": "r²SCAN+rVV10", "program": "our DFT code", "energy_above_hull_meV_per_atom": 2, "magnetic_order": "none"}, "notes_on_the_results": {"notes": ["Aligned by the mean electrostatic potential, HSE06's valence-band top lies 0.56 eV below r²SCAN+rVV10's, and its conduction-band bottom 0.08 eV above r²SCAN+rVV10's, whose gap is 0.98 eV with the supercell's settings. These values leave out spin–orbit coupling, which hardly changes the ground state's gap. Unless it is said below, a deep level stays put while those edges move, so its depth changes by that edge's shift.", "The level (+1/−1) takes more than one electron at once (negative U), and there the charge 0 lies 0.32 eV higher.", "At a charge of +1, it has 1 S at 1.36 Å. At a charge of −1, it has 1 Sb at 1.82 Å and 1 S at 1.92 Å.", "At a charge of 0 the defect can capture an electron from the conduction-band bottom, which frees 0.88 eV. The atoms then rearrange, by 9.2 amu^½ Å in mass-weighted distance, and give 0.81 eV to phonons, so the emission peaks at 0.06 eV. Of that relaxation, 0.02 eV is the correction for the cell's size, mostly for the ions' polarisation beyond it. The motion and its forces are only those within the cell. An atom moves by 1.5 Å or more, so that distance is too long if a like site lies nearer. By the forces that set off that motion, the phonons' mean energy is 13 meV, and so the Huang–Rhys factor is 63. That makes the band 0.24 eV wide at half its height in the cold, and 0.49 eV at 300 K. The two states' parabolas cross 0.00 eV up, which is the classical barrier to capture without light. Any error in HSE06's gap passes into these energies. This capture is at the level (0/−1), 0.74 eV above the valence-band top and 0.88 eV below the conduction-band bottom. That isn't among the levels above, since the state at a charge of 0 misses being stable by 0.32 eV where it comes nearest. In that state, with one unpaired electron and 42% of the atoms' spin on one Sb and one S, it has 1 S at 1.36 Å. One pair of parabolas doesn't describe so long a move, so the phonons' energy, the Huang–Rhys factor and the barrier can't be trusted. By these energies so much of what the capture frees goes to phonons that it would hardly give light, so its peak and width are only for information. In our tests in GaN, this method's emission peaks were 0.15 to 0.9 eV too low.", "The remaining notes are on the crystal's structure and ground state.", "Learned potentials relaxed some other structures of this formula and put them higher, and DFT didn't calculate them, so one may still be lower."]}, "run_times": {"this_property": ["Our DFT code, r²SCAN single point, 2 runs (16 atoms): 13 s (30 k-points) and 25 s (120 k-points) on 4 vCPUs (Intel Xeon).", "Our DFT code, r²SCAN single point with band energies (16 atoms, 30 k-points, bands at 56 k-points): 8 s on 16 vCPUs (AMD EPYC).", "Our DFT code, r²SCAN single point with band energies, 5 runs (16 atoms): from 12 s (30 k-points, bands at 15 k-points) to 23 s (30 k-points, bands at 29 k-points) on 4 vCPUs, summing to 89 s.", "Our DFT code, HSE06 single point with band energies (16 atoms, 64 k-points, bands at 4 k-points): 4.4 min on 16 vCPUs (AMD EPYC).", "Our DFT code, r²SCAN DFPT Γ-point phonons, permittivity and Born charges with their ground state (16 atoms, 80 k-points, further k-points of its own for the field's response): 1.9 min on 16 vCPUs (AMD EPYC).", "pydefect, finite-size charge corrections, 15 runs: 1 to 3 s each on 4 vCPUs (AMD EPYC), summing to 36 s.", "Its runs, timed or not, include those on the perfect crystal, and any on an element, but not those behind its hull of competing phases."]}}